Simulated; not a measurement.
{"formula": "K2LiCu2Cl6", "space_group": "C2/m", "property": "magnetic ground state among collinear orders", "method": {"name": "r²SCAN+U+rVV10 (U = 3 eV on Cu)", "program": "dft", "known_error": "It can choose the wrong order, or give one to a crystal that really has none, and on three antiferromagnets of divalent Cu in our tests, r²SCAN with a U made the strongest coupling 1.3 to 1.9 times the measured one. Its competing phases and elements may have used any of our builds. Put on one zero, their energies agreed within 0.13 meV per atom in nine of ten, but about one magnetic run in fifty ended in another state."}, "notes": ["The moments are spins alone, and a site's is that within a sphere whose radius is about 0.4 of its atom's shortest bond.", "A label such as Cl1 counts that element's sites, in the structure's order."], "caution": "Some of these results are doubtful; see the notes after them.", "structure": {"cell": {"a": 12.447, "b": 6.816, "c": 7.157, "beta": 119.2}, "sites": [["K", "4i", 0.226, 0, 0.6991], ["Li", "2a", 0, 0, 0], ["Cu", "4i", 0.438, 0, 0.2706], ["Cl", "4i", 0.2396, 0, 0.144], ["Cl", "8j", 0.0515, 0.2448, 0.2951]], "relaxed_in": "r²SCAN+U+rVV10 (U = 3 eV on Cu)", "starting_structure": "a calculated one from the Alexandria database"}, "values": {"magnetic_order": "ferromagnetic", "kind_of_order_is_decided_in_this_method": false, "net_moment_μB_per_formula_unit": 1.0, "magnetisation_T": 0.044, "site_moments_μB": {"Cu": 0.29, "Cl1": 0.03, "Cl2": 0.06}, "spin_polarisation_at_fermi_level_percent": -100, "whole_band_gap_of_the_insulating_spin_eV": 4.46, "list_of_orders": [{"order": "spins opposed in all of the Cu–Cu pairs at 2.87 Å, all at 4.82 Å and none at 5.55 Å", "energy_meV_per_magnetic_atom": -1.2}, {"order": "spins opposed in all of the Cu–Cu pairs at 2.87 Å, none at 4.82 Å and all at 5.55 Å", "energy_meV_per_magnetic_atom": -1.0}, {"order": "spins opposed in none of the Cu–Cu pairs at 2.87 Å, all at 4.82 Å and none at 5.55 Å", "energy_meV_per_magnetic_atom": -0.5}, {"order": "spins opposed in none of the Cu–Cu pairs at 2.87 Å, none at 4.82 Å and all at 5.55 Å", "energy_meV_per_magnetic_atom": -0.4}, {"order": "parallel spins", "energy_meV_per_magnetic_atom": 0}]}, "ground_state": {"method": "r²SCAN+U+rVV10", "program": "dft", "energy_above_hull_meV_per_atom": 73}, "notes_on_the_results": {"notes": ["By their coarse meshes of k-points, the list's energies can be several meV off.", "The polarisation is averaged over about 0.1 eV, and is negative since it favours the minority spin.", "The magnetic order is undecided, since the lowest states are too close to rank with confidence. One of them has opposed spins and no net moment, and the values are for another.", "This is the lowest state found from 14 collinear starts. The list's distances and energies, per Cu, are from rougher runs with fewer k-points, on the structure relaxed from parallel spins. With the full k-points, and relaxed only where that promised a gain, the best other state lies 1.0 meV per Cu higher. The list leaves out further states, from −0.3 up.", "The electrons with a U may settle in several states, and this is the lowest that a search found in this cell.", "The ground state's Fermi level lies about 0.2 eV above a gap of about 0.4 eV, with 1 electron between them for every 11 atoms, and about 0.3 eV below a gap of about 3.5 eV, with 1 hole between them for every 11 atoms. It is a half-metal, with its gap in the majority spin.", "The crystal comes out as a metal with its U, which suits insulators: a U favours moments, and an order of charges or orbitals that would open a gap can be missed."]}}